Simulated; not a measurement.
{"formula": "PdVTe6", "space_group": "P-1", "property": "relaxed structure and formation energy", "method": {"name": "r²SCAN+rVV10", "program": "dft"}, "notes": ["A learned potential took the relaxation's first steps, and DFT finished it. No distortion of lower symmetry was looked for, except any that an order of spins or orbitals brings, so the crystal may be unstable against one.", "The values with spin–orbit coupling rest on a further run, with no atom moved and the spins started along c. All the others leave it out.", "The hull is built from a list of measured and predicted phases of these elements, in the same method. Most of those were relaxed by a learned potential and then loosely by DFT, which in a few left the potential's cell as it was.", "In our tests the cohesive energies of 22 transition metals missed by 0.4 eV per atom on average, and a compound carries its elements' errors in proportion.", "The states at the Fermi level are averaged over about 0.1 eV.", "A label such as Te1 counts that element's sites, in the structure's order.", "The formation energy is relative to fcc Pd (ferromagnetic in r²SCAN+rVV10, unlike the real metal; the moments lower that metal by about 10 meV per Pd atom), bcc V and trigonal Te.", "Our list of phases has no other structure of this formula, so none was compared.", "r²SCAN+rVV10 can give a metal moments that are too large, or that the real one lacks, and can choose the wrong order."], "values": {"formation_energy_eV_per_atom": -0.216, "energy_above_hull_meV_per_atom": 120, "cohesive_energy_eV_per_atom": 3.27, "band_gap_eV": 0.0, "states_at_fermi_level_per_eV_per_atom": 0.41, "unenhanced_sommerfeld_coefficient_mJ_per_K2_per_mol_of_atoms": 0.97, "density_g_per_cm3": 7.06, "volume_Å3_per_atom": 27.14, "magnetic_order": "antiferromagnetic", "kind_of_order_is_decided_in_this_method": true, "net_moment_μB_per_formula_unit": 0.0, "formation_energy_with_spin_orbit_eV_per_atom": -0.216, "band_gap_with_spin_orbit_eV": 0.0, "states_at_fermi_level_with_spin_orbit_per_eV_per_atom": 0.42, "dimensions_of_bonding": 3, "is_polar": false, "nearest_neighbours_Å": {"V–Te": 2.64, "Pd–Te": 2.73}, "neighbours": {"Pd": "6 Te (4 at 2.73 and 2 at 2.76 Å) [PdTe₆ octahedron, angles 82 to 98°]", "V": "6 Te (2 at 2.64, 2 at 2.70 and 2 at 2.72 Å) [VTe₆ octahedron]", "Te1": "1 V at 2.72 Å, 1 Pd at 2.73 Å and 1 Te at 2.90 Å", "Te2": "1 V at 2.70 Å, 1 Pd at 2.73 Å and 1 Te at 2.80 Å", "Te3": "1 V at 2.64 Å, 1 Pd at 2.76 Å and 1 Te at 3.03 Å"}, "lowest_mixture_of_other_formulas": [{"formula": "PdTe2", "space_group": "P-3m1", "share_of_atoms": 0.375, "formation_energy_eV_per_atom": -0.349, "structure_is_from": "the Materials Project"}, {"formula": "VTe2", "space_group": "Pa-3", "share_of_atoms": 0.375, "formation_energy_eV_per_atom": -0.547, "structure_is_by_analogy": true}, {"formula": "Te", "share_of_atoms": 0.25}], "energy_above_that_mixture_meV_per_atom": 120}, "structure": {"cell": {"a": 6.581, "b": 6.55, "c": 6.674, "alpha": 66.4, "beta": 60.7, "gamma": 62.72}, "sites": [["Pd", "1a", 0, 0, 0], ["V", "1h", 0.5, 0.5, 0.5], ["Te", "2i", 0.0839, 0.7946, 0.4108], ["Te", "2i", 0.2124, 0.3108, 0.9267], ["Te", "2i", 0.4682, 0.7896, 0.7056]], "relaxed_in": "r²SCAN+rVV10", "before_relaxation": {"source": "a calculated one from the Alexandria database", "space_group": "P-1", "cell": {"a": 6.445, "b": 6.674, "c": 6.688, "alpha": 66.64, "beta": 61.4, "gamma": 62.65}, "sites": [["Pd", "1a", 0, 0, 0], ["V", "1h", 0.5, 0.5, 0.5], ["Te", "2i", 0.0852, 0.7952, 0.4117], ["Te", "2i", 0.2206, 0.3117, 0.9173], ["Te", "2i", 0.4734, 0.7776, 0.7028]]}}, "notes_on_the_results": {"notes": ["Through its 6 Te, Pd shares corners with 6 V. Through its 6 Te, V shares corners with 6 Pd."], "on_the_method": {"known_error": "On compounds with a large volume per atom in our tests, it missed measured formation enthalpies by 0.06 eV per atom and volumes by 1.7% on average. Its competing phases and elements may have used any of our builds. Put on one zero, their energies agreed within 0.13 meV per atom in nine of ten, but about one magnetic run in fifty ended in another state."}}, "run_times": {"relaxation_and_ground_state": ["The learned potential PET-OMat, first guess at the structure, which DFT may not use (8 atoms): 8 s on 4 vCPUs (Intel Xeon).", "r²SCAN+rVV10 single point (8 atoms, 48 k-points, spin-polarised): 29 s on 4 vCPUs (Intel Xeon).", "r²SCAN+rVV10 single point, 14 runs: from 10 s (8 atoms, 210 k-points, spin-polarised, light settings) to 68 s (16 atoms, 224 k-points, spin-polarised) on 16 vCPUs, summing to 7.6 min.", "r²SCAN+rVV10 relaxation, 3 runs (spin-polarised): from 40 s (8 atoms, 210 k-points, 8 steps) to 1.9 min (16 atoms, 90 k-points, 7 steps) on 16 vCPUs, summing to 3.8 min.", "r²SCAN+rVV10 single point with band energies (16 atoms, 224 k-points, bands at 284 k-points, spin-polarised): 3.9 min on 16 vCPUs (Intel Xeon).", "r²SCAN+rVV10 single point with density of states (16 atoms, 60 k-points, 480-point k-mesh for the density of states, spin-polarised): 65 s on 16 vCPUs (AMD EPYC).", "r²SCAN+rVV10+SOC single point with density of states (16 atoms, 60 k-points, 480-point k-mesh for the density of states): 4.1 min on 16 vCPUs (AMD EPYC).", "Together these used 5.5 vCPU-hours."]}}